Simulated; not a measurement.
{"formula": "Mg3Fe3(AsO4)4", "space_group": "P2_1/c", "property": "effective masses", "method": {"name": "r²SCAN+U without spin–orbit coupling or phonons, as the bare bands' conductivity masses, averaged over each edge's carriers at 300 K", "program": "The DFT code and BoltzTraP2 26.3.1"}, "notes": ["A carrier's mass is the harmonic mean over directions.", "The distance to the next band is the least at one k-point, among the states within 0.1 eV of the edge.", "The moments are held in their order, which a real crystal may have lost at 300 K. Another order, even of nearly the same energy, can halve or double a heavy mass.", "Values are capped at 50 mₑ. A heavier mass is only rough, and the interpolation's noise can make it far too light.", "These masses can depend strongly on the U, and with the same U two codes differed by a quarter in one of our tests. Real carriers in such a crystal may hop as small polarons, which are left out.", "The remaining notes are on the crystal's structure and ground state.", "In our tests on oxides, the gap in r²SCAN with a U missed measured ones by 0.5 eV on average, and was about as often too wide as too narrow.", "r²SCAN+U can choose the wrong magnetic order, or give one to a crystal that really has none."], "caution": "Some of these results are doubtful; see the notes after them.", "structure": {"cell": {"a": 8.408, "b": 5.136, "c": 16.057, "beta": 110.95}, "sites": [["Mg", "2a", 0, 0, 0], ["Mg", "4e", 0.3179, 0.0562, 0.2895], ["Fe", "2d", 0.5, 0, 0.5], ["Fe", "4e", 0.1994, 0.5189, 0.3747], ["As", "4e", 0.0395, 0.0123, 0.6486], ["As", "4e", 0.4154, 0.508, 0.6049], ["O", "4e", 0.0127, 0.6901, 0.6251], ["O", "4e", 0.0859, 0.1829, 0.5734], ["O", "4e", 0.1519, 0.6049, 0.8424], ["O", "4e", 0.1908, 0.092, 0.7487], ["O", "4e", 0.2479, 0.5708, 0.5122], ["O", "4e", 0.3947, 0.5918, 0.6995], ["O", "4e", 0.427, 0.2154, 0.9048], ["O", "4e", 0.4927, 0.7121, 0.893]], "relaxed_in": "r²SCAN+U (U = 2.5 eV on Fe)", "starting_structure": "a calculated one from the Materials Project"}, "values": {"electron_mass_mₑ": 0.45, "electron_masses_by_direction_mₑ": {"at 17° from the normal to the ab plane": 0.44, "along b": 0.45, "at 17° from a": 0.47}, "electron_density_of_states_mass_mₑ": 0.44, "effective_density_of_conduction_states_at_300_K_per_cm3": 7.4e+18, "distance_to_the_next_conduction_band_of_its_spin_eV": 0.3, "hole_mass_mₑ": "over 50", "hole_masses_by_direction_mₑ": {"at 22° from [10−1]": "over 50", "at 15° from [101]": "over 50", "along b": "over 50"}, "hole_density_of_states_mass_mₑ": 25, "effective_density_of_valence_states_at_300_K_per_cm3": 3.2e+21, "distance_to_the_next_valence_band_of_its_spin_eV": 0.0}, "ground_state": {"method": "r²SCAN+U", "program": "dft", "energy_above_hull_meV_per_atom": 51, "magnetic_order": "antiferromagnetic"}, "notes_on_the_results": {"notes": ["Holes: 200 mₑ at 22° from [10−1], 250 at 15° from [101] and 480 along b, with a harmonic mean of 270. Their density-of-states mass, with all bands and valleys, is 25.4 mₑ. At the edge's own wavevector, the next band of its spin lies 0.02 eV lower. Among the states within 0.1 eV of the edge, that vertical distance falls to zero.", "The magnetic cell is twice as large as the crystal's primitive cell. That folds the bands, so the next band can be the same one, brought from another wavevector.", "A check of the slopes at some points suggests that the interpolation makes the holes about 9% too heavy."], "on_the_method": {"known_error": "We have no test on magnets or on bands as narrow as its holes', whose masses depend strongly on the functional and the U, and whose real carriers often hop as small polarons."}}, "run_times": {"this_property": ["r²SCAN+U single point with band energies, 10 runs (104 atoms, 36 k-points, spin-polarised): from 5.5 min (bands at 1 k-point) to 51 min (bands at 160 k-points) on 16 vCPUs, summing to 3.5 h.", "BoltzTraP2, band interpolation and Boltzmann transport (104 atoms, 16 bands, 331 irreducible k-points): 6 s on 4 vCPUs (Intel Xeon).", "Together these used 56 vCPU-hours."]}}